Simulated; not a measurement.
{"formula": "Er5Mg24", "space_group": "I-43m", "property": "surface energy and work function", "of": {"face": "(1 0 0)", "terminations": ["Er, with 2 Mg at 0.37 Å beneath it as cut", "2 Mg, with 4 Mg at 0.64 Å beneath it as cut"]}, "method": {"name": "r²SCAN on a slab", "program": "our DFT code", "known_error": "In our r²SCAN tests, work functions were 0.2 eV too low on average and up to 0.7 (37 faces of 16 crystals), and five elements' mean surface energies within 21% of measurement; compounds' are untested."}, "notes": ["The surface stress is rough: in our test on one face of a metal, it went from 0.8 to 1.9 N/m with the mesh and the thickness.", "The cut breaks 25.6 Mg–Mg (2.86 to 3.40 Å), 14.4 Er–Mg (3.44 to 3.64 Å) and 1.6 Er–Er (3.61 Å) bonds per nm², for the two new faces together.", "The slab's two sides differ, so its energy and stress are their means, and any pair of numbers is in the order of the terminations.", "The slab is bare and stoichiometric. A learned potential (PET-OMat) chose its cut and starting positions, from which r²SCAN relaxed it, with its middle held. A reconstruction may have been missed, and no other thickness was tried.", "The remaining notes are on the crystal's structure and ground state.", "Er is calculated as trivalent, with its 4f electrons held in the core, so their moment and levels are left out. Its PAW file is pslibrary's, regenerated with an added f projector that was set by agreement with VASP."], "values": {"mean_surface_energy_J_per_m2": 0.9, "work_function_eV": [3.28, 3.39], "mean_tensile_surface_stress_averaged_over_directions_N_per_m": 0.4, "outer_atoms_move_out_from_slab_middle_A": [{"Er": -0.23}, {"Mg": -0.1}]}, "structure": {"cell": {"a": 11.189}, "sites": [["Er", "2a", 0, 0, 0], ["Er", "8c", 0.1864, 0.1864, 0.1864], ["Mg", "24g", 0.0902, 0.0902, 0.7189], ["Mg", "24g", 0.1436, 0.1436, 0.467]], "relaxed_in": "r²SCAN", "starting_structure": "a calculated one from the Materials Project", "slab": {"atoms": 58, "thickness_A": 11.2, "surface_cell": {"a": 11.19, "b": 11.19, "gamma": 90.0}}}, "ground_state": {"method": "r²SCAN", "program": "our DFT code", "energy_above_hull_meV_per_atom": 0, "magnetic_order_without_4f_moments": "none"}, "notes_on_the_results": {"notes": ["Another cut of this face gives 0.94 J/m², as the mean of its two sides.", "Another cut of this face gives 0.99 J/m²."]}, "run_times": {"this_property": ["The learned potential PET-OMat, first guess at the structure, which DFT may not use (29 atoms): 8 s on 4 vCPUs (AMD EPYC).", "The learned potential PET-OMat, screening and relaxations of candidate slabs, 4 runs: from 46 s (at most 112 atoms, 1 face) to 2.6 min (at most 196 atoms, 4 faces) on 16 vCPUs, summing to 5.8 min.", "Our DFT code, r²SCAN relaxation in a fixed cell, 6 runs (cell with vacuum): from 43 s (58 atoms, 16 k-points, 4 steps) to 5.7 min (87 atoms, 12 k-points, 5 steps) on 16 vCPUs, summing to 15 min.", "Our DFT code, r²SCAN single point, 9 runs: from 65 s (58 atoms, 25 k-points, cell with vacuum) to 9.3 min (87 atoms, 24 k-points, cell with vacuum) on 16 vCPUs, summing to 33 min.", "Together these used 14 vCPU-hours.", "These runs were for 6 cuts of its faces together."]}}